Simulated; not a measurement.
{"formula": "Sr2YSbO6", "space_group": "P2_1/c", "property": "orbital make-up of the electronic states", "method": {"name": "r²SCAN, with Löwdin's projections of the states", "program": "our DFT code", "known_error": "In our tests on 61 crystals, our DFT code and VASP agreed within 0.05 eV on a centre and 1 point on a share nine times in ten, but another choice of orbitals often changes a share by 10 to 60% of itself, and typically moves a centre by 0.1 eV, or by 0.3 for an early metal's d and 0.7 for a metal's p."}, "notes": ["Our DFT code projects the states on free atoms' orbitals, made orthogonal by Löwdin's method, and our own script averages over energy, so counts and shares are approximate.", "A shell's centre is the mean energy of the middle 80% of its filled states, over all its element's atoms, and its marks are the means around their 10% and 90% points. Its count includes its share of the bonds, so a formally empty shell has one too.", "What a shell has below the lowest energy that is counted, as in the 2s bands of N, O and F, is left out, so its count can be short.", "Energies are from the valence-band top, and states are counted down to −12 eV, or −17 for Sb 5s. A shell may have gaps between its marks, so its centre is a mean and needn't be a level. Weight in a distant band can pull a mark far out, and the centre too.", "The shares of the highest filled and the lowest empty state are means over any states that are degenerate with them. Those within 0.3 eV can differ, since a flatter band nearby can outweigh that state.", "The rest of the states lies in shells that aren't named, such as most elements' outer s, or in no orbital, as between the atoms. At the lowest empty state it is so large that the named shells are a poor description. Most metals' empty p shells aren't projected on, so their neighbours' counts and shares take in part of that weight.", "The empty d shell of Sr is projected on for the shares, and not for the counts.", "The d shells of Sr and Y are wide enough to take in part of the neighbours' states, so their weight in the filled states can be too high.", "These states are calculated without spin–orbit coupling, which would split Sb 5p.", "The remaining notes are on the crystal's structure and ground state.", "The gap in r²SCAN is typically 20 to 30% too narrow, by our tests."], "caution": "The crystal's structure or ground state is in some doubt; see the notes after the results.", "values": {"filled_shells": {"Y 4d": {"electrons_per_atom": 1.3, "centre_eV": -2.13, "lower_mark_eV": -4.3, "upper_mark_eV": -0.9}, "Sb 5s": {"electrons_per_atom": 0.7, "centre_eV": -7.0, "lower_mark_eV": -7.9, "upper_mark_eV": -6.8}, "Sb 5p": {"electrons_per_atom": 1.1, "centre_eV": -3.82, "lower_mark_eV": -4.1, "upper_mark_eV": -3.3}, "O 2p": {"electrons_per_atom": 5.1, "centre_eV": -1.48, "lower_mark_eV": -3.9, "upper_mark_eV": -0.3}}, "shares_within_0.3_eV_of_the_valence_band_top_percent": {"O 2p": 95, "Sr 4d": 3, "Y 4d": 1, "the rest": 2}, "shares_within_0.3_eV_of_the_conduction_band_bottom_percent": {"Sb 5s": 28, "O 2p": 21, "Y 4d": 15, "Sr 4d": 2, "the rest": 33}, "shares_of_the_highest_filled_state_percent": {"O 2p": 95, "Sr 4d": 2, "Y 4d": 1, "the rest": 1}, "shares_of_the_lowest_empty_state_percent": {"Sb 5s": 17, "O 2p": 17, "the rest": 66}}, "structure": {"cell": {"a": 5.814, "b": 5.865, "c": 10.07, "beta": 125.03}, "sites": [["Sr", "4e", 0.2581, 0.0331, 0.7504], ["Y", "2a", 0, 0, 0], ["Sb", "2d", 0.5, 0, 0.5], ["O", "4e", 0.1894, 0.0203, 0.2651], ["O", "4e", 0.2676, 0.7001, 0.0389], ["O", "4e", 0.3444, 0.2275, 0.0414]], "relaxed_in": "r²SCAN", "starting_structure": "a calculated one from the Materials Project"}, "ground_state": {"method": "r²SCAN", "program": "our DFT code", "energy_above_hull_meV_per_atom": 0, "magnetic_order": "none"}, "notes_on_the_results": {"notes": ["The remaining notes are on the crystal's structure and ground state.", "Learned potentials relaxed some other structures of this formula and put them higher, and DFT didn't calculate them, so one may still be lower."]}, "run_times": {"this_property": ["Our DFT code, r²SCAN single point with density of states, 2 runs (20 atoms, 75 k-points, 700-point k-mesh for the density of states): 37 to 71 s each on 16 vCPUs.", "Of these, the runs added for the analysis of the shells used 9.9 vCPU-minutes.", "Of these, the runs added for the analysis of the band edges used 19 vCPU-minutes."]}}